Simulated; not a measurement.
{"formula": "FePt2Ag", "space_group": "P4/mmm", "property": "relaxed structure and formation energy", "method": {"name": "r²SCAN", "program": "our DFT code", "known_error": "On magnetic metals in our tests, it missed measured formation enthalpies by 0.08 eV per atom and volumes by 2% on average. Its competing phases and elements may have used any of our builds. Put on one zero, their energies agreed within 0.13 meV per atom in nine of ten, but about one magnetic run in fifty ended in another state."}, "notes": ["A learned potential took the relaxation's first steps, and DFT finished it. No distortion of lower symmetry was looked for, except any that an order of spins or orbitals brings, so the crystal may be unstable against one.", "The values with spin–orbit coupling rest on a further run, with no atom moved and the spins started along c. All the others leave it out. In our tests on six compounds, our DFT code and VASP differed by 0.01 eV per atom on average in the coupling's effect on the formation energy.", "The hull is built from a list of measured and predicted phases of these elements, in the same method. Most of those were relaxed by a learned potential and then loosely by DFT, which in a few left the potential's cell as it was.", "In our tests the cohesive energies of 22 transition metals missed by 0.4 eV per atom on average, and a compound carries its elements' errors in proportion.", "The states at the Fermi level are averaged over about 0.1 eV.", "The formation energy is relative to ferromagnetic bcc Fe, fcc Pt and fcc Ag.", "Our list of phases has no other structure of this formula, so none was compared.", "r²SCAN puts the magnetic metals Cr, Fe and Co too low in energy beside many of their compounds, so one that has been made can seem unstable, most of all where that element is among its competing phases. In our tests, the formation energies of CoSb, Co₂P, Zr₂Co, HfCo₂, FeGe, FeSi and Cr₃Si lay about 0.1 to 0.2 eV per atom above measured ones, but those of Pt's alloys with Cr or Fe (CrPt₃, FePt, FePt₃ and Fe₃Pt) lay about as far below.", "r²SCAN can give a metal moments that are too large, or that the real one lacks, and can choose the wrong order."], "caution": "Some of these results are doubtful; see the notes after them.", "structure": {"cell": {"a": 2.833, "c": 7.528}, "sites": [["Fe", "1a", 0, 0, 0], ["Pt", "2h", 0.5, 0.5, 0.2216], ["Ag", "1b", 0, 0, 0.5]], "relaxed_in": "r²SCAN", "before_relaxation": {"source": "a calculated one from the Alexandria database", "space_group": "P4/mmm", "cell": {"a": 2.799, "c": 7.833}, "sites": [["Fe", "1a", 0, 0, 0], ["Pt", "2h", 0.5, 0.5, 0.2247], ["Ag", "1b", 0, 0, 0.5]]}}, "values": {"formation_energy_eV_per_atom": -0.223, "energy_above_hull_meV_per_atom": 11, "cohesive_energy_eV_per_atom": 4.95, "band_gap_eV": 0.0, "states_at_fermi_level_per_eV_per_atom": 0.37, "unenhanced_sommerfeld_coefficient_mJ_per_K2_per_mol_of_atoms": 0.88, "density_g_per_cm3": 15.22, "volume_Å3_per_atom": 15.1, "magnetic_order": "antiferromagnetic", "kind_of_order_is_decided_in_this_method": false, "net_moment_μB_per_formula_unit": 0.0, "formation_energy_with_spin_orbit_eV_per_atom": -0.203, "band_gap_with_spin_orbit_eV": 0.0, "states_at_fermi_level_with_spin_orbit_per_eV_per_atom": 0.38, "dimensions_of_bonding": 3, "is_polar": false, "nearest_neighbours_Å": {"Fe–Pt": 2.61, "Ag–Ag": 2.83}, "neighbours": {"Fe": "8 Pt at 2.61 Å and 4 Fe at 2.83 Å [cuboctahedron]", "Pt": "4 Fe at 2.61 Å, 4 Pt at 2.83 Å and 4 Ag at 2.90 Å [cuboctahedron]", "Ag": "4 Ag at 2.83 Å and 8 Pt at 2.90 Å [cuboctahedron]"}, "shortest_distances_of_other_pairs_Å": {"Fe–Ag": 3.76}, "lowest_mixture_of_other_formulas": [{"formula": "FePt3", "space_group": "Pm-3m", "share_of_atoms": 0.5, "formation_energy_eV_per_atom": -0.297, "structure_is_from": "the Materials Project"}, {"formula": "FePt", "space_group": "P4/mmm", "share_of_atoms": 0.25, "formation_energy_eV_per_atom": -0.341, "structure_is_from": "the Materials Project"}, {"formula": "Ag", "share_of_atoms": 0.25}], "energy_above_that_mixture_meV_per_atom": 11}, "notes_on_the_results": {"notes": ["The magnetic order is undecided, since the lowest states are too close to rank with confidence."]}, "run_times": {"relaxation_and_ground_state": ["The learned potential PET-OMat, first guess at the structure, which DFT may not use (4 atoms): 11 s on 4 vCPUs (AMD EPYC).", "Our DFT code, r²SCAN single point, 15 runs: from 8 s (4 atoms, 486 k-points, light settings) to 58 s (16 atoms, 162 k-points, spin-polarised, light settings) on 4 vCPUs (Intel Xeon), summing to 4.8 min.", "Our DFT code, r²SCAN single point, 3 runs (spin-polarised): from 30 s (8 atoms, 1,728 k-points) to 35 s (16 atoms, 150 k-points, light settings) on 16 vCPUs (Intel Xeon), summing to 96 s.", "Our DFT code, r²SCAN relaxation (4 atoms, 588 k-points, spin-polarised, 6 steps): 29 s on 4 vCPUs (Intel Xeon).", "Our DFT code, r²SCAN relaxation, 4 runs (spin-polarised): from 13 s (8 atoms, 300 k-points, 5 steps) to 35 s (4 atoms, 3,456 k-points, 6 steps) on 16 vCPUs (Intel Xeon), summing to 93 s.", "Our DFT code, r²SCAN single point with band energies (8 atoms, 1,728 k-points, bands at 186 k-points, spin-polarised): 34 s on 16 vCPUs (Intel Xeon).", "Our DFT code, r²SCAN single point with density of states (8 atoms, 144 k-points, 1,152-point k-mesh for the density of states, spin-polarised): 42 s on 4 vCPUs (Intel Xeon).", "Our DFT code, r²SCAN+SOC single point with density of states (8 atoms, 144 k-points, 1,152-point k-mesh for the density of states): 37 s on 16 vCPUs (Intel Xeon).", "Together these used 94 vCPU-minutes."]}}